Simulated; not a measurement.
{"material": "amorphous SiO₂/largely crystalline HfO₂ with an oxide layer of 75% P and 25% Ba", "family": "dipole layers between amorphous silica and largely crystalline hafnia", "design": {"dopant": "P", "codopant": "Ba", "share": 25}, "added_cations_1e14_per_cm2": {"Ba": 1.81, "P": 5.44}, "method": "Learned potentials made this structure. NEP89 quenched the two films, and PET-MAD relaxed them, and then, with every mass set to 25 u, melted the middle of the stack at 5000 K, held it at 3200 K for 4.5 ps, cooled it to 1400 K in 9 ps and then to 100 K, and relaxed it. r²SCAN at 500 eV (PAW, Γ point, dipole correction) then relaxed it for up to 12 steps, towards 0.12 eV/Å. Atoms tagged 0 stayed where the potentials put them, and those tagged 2 moved as one body. The undoped stacks' and crystalline oxides' values were calculated beforehand in the DFT code, with the same PAW files. A threshold shift is the vacuum step of a blank, which is the same stack with a layer of HfO₂, less this stack's. In trials with P alone, no chain of bonds joined the silica to the hafnia in 3 of 16 cells. The shift of such a cell is that of two separate faces with the oxide between them, and not of a bonded gate stack.", "check_against_measurements": "This method missed its check: for six elements, differences between mean shifts were 0.32 V off, where 0.25 was allowed and predicting no change gives 0.44. That supports a large change's direction, and not its size. The other quantities are unchecked. No measured shift was compared for Ba. No measured shift was compared for P.", "limits": "There is no silicon channel, gate metal or fixed charge, and the layer was put at the interface by hand. The potentials have no explicit long-range electrostatics. PET-MAD's energies favour large dipoles more than r²SCAN's do, so it probably exaggerates differences between layers. The slab's free faces can set its gap. The melt's height is fixed by an assumed volume for each oxide, which the added thickness mostly repeats.", "note": "This is one small glass. Its step scatters from glass to glass by 0.6 to 1.2 V, depending on the layer, so only the mean of many is a prediction. A state's shares are as the DFT code divides it among the atoms, and another division would give other shares.", "zero_of_the_shifts": "The blank only adds HfO₂ to HfO₂, which should shift nothing, yet its vacuum step lies 0.26 ± 0.05 V from that of the stack with no layer, for an unknown cause. So the zero of these shifts is unsure by about that much, and those from the blank were mostly more negative than the measured ones.", "threshold_shift_of_all_cells_V": {"mean": -0.817, "standard_error": 0.097, "cells": 127, "mean_from_the_stack_with_no_layer": -0.553}, "r2SCAN": {"vacuum_step_hafnia_less_silica_eV": 1.467, "slab_gap_eV": 2.613, "highest_filled_state_shares": {"O": 0.95, "Si": 0.0, "Hf": 0.05, "P": 0.0, "Ba": 0.0}, "lowest_empty_state_shares": {"O": 0.66, "Si": 0.32, "Hf": 0.0, "P": 0.02, "Ba": 0.0}, "threshold_shift_V": -2.884, "largest_force_left_eV_per_angstrom": 0.066, "dopants": {"Ba": {"effective_coordination_number": 5.67, "oxygen_bond_angstrom": 2.7, "share_of_its_oxygens_on_Si": 0.09, "share_of_its_oxygens_on_Hf": 0.55}, "P": {"effective_coordination_number": 3.93, "oxygen_bond_angstrom": 1.541, "share_of_its_oxygens_on_Si": 0.21, "share_of_its_oxygens_on_Hf": 0.62}}, "Si_O_Si_bridges": 44, "oxygens_on_one_Si": 8, "O_O_bonds": 0}, "structure_from_the_learned_potentials": {"cell_angstrom": [10.5, 10.5, 30.0], "elements": "O O O O O O Si O O O O O Si Si O O Si O O Si O O Si Si O O O Si O Si Si O O O O O Si O O O Si O O Si Si Si O Si Si Si Si Si O O Si Si O O O O O Si O O Si O O O O O O O Hf O Hf Hf O Hf Hf Hf O Hf O O O O O O O Hf Hf O Hf Hf O O O O Hf O O O Hf O O O O Hf O O O O O Hf O O O Hf Hf Hf O Hf O O O Hf Hf O O O O O O O O O O Hf Hf O O O Hf O P O O O O O O P P O O O Ba P O O Ba O O P P O O O O", "tags": "1101110100001111010000111111010101100110101000101111100111111001100000012111212122221221212121112122112121121112211121111222212211221222212111221111111111111111111111111", "positions_angstrom": [[10.035, 2.956, 11.212], [1.637, 7.537, 11.742], [5.738, 10.232, 6.189], [3.04, 5.947, 13.123], [3.822, 3.627, 11.799], [4.687, 1.639, 10.322], [6.43, 6.566, 7.418], [1.924, 5.184, 10.813], [1.25, 0.537, 7.302], [0.655, 1.933, 5.182], [3.642, 8.702, 6.627], [6.142, 5.999, 8.939], [6.016, 2.919, 14.194], [5.216, 7.028, 9.883], [10.066, 1.266, 8.968], [8.782, 9.189, 11.067], [0.728, 7.141, 7.818], [2.243, 1.879, 9.339], [9.621, 7.134, 5.272], [8.644, 1.46, 8.157], [10.139, 5.967, 7.576], [3.02, 0.403, 5.509], [3.194, 7.323, 12.246], [0.245, 0.58, 13.849], [3.499, 8.832, 12.769], [9.334, 10.286, 13.325], [7.804, 6.765, 12.123], [2.658, 4.64, 12.193], [0.461, 9.756, 5.077], [7.444, 8.215, 11.489], [0.999, 1.764, 8.339], [4.425, 6.792, 11.276], [2.16, 6.698, 7.166], [0.993, 7.342, 9.364], [7.683, 2.904, 14.452], [4.944, 6.432, 6.703], [1.363, 0.512, 5.686], [7.935, 2.45, 9.274], [7.849, 4.183, 11.208], [7.773, 0.113, 7.93], [3.507, 0.849, 9.523], [8.379, 9.39, 5.76], [9.562, 4.755, 13.074], [7.14, 9.61, 6.817], [4.124, 10.233, 6.567], [3.674, 7.267, 7.338], [5.922, 2.31, 12.642], [10.28, 2.947, 6.167], [0.955, 6.491, 10.705], [8.735, 5.428, 11.824], [2.836, 10.236, 12.202], [8.476, 2.715, 10.775], [1.506, 3.83, 12.974], [0.056, 8.493, 7.223], [9.87, 8.713, 5.77], [4.534, 2.172, 11.865], [1.333, 10.474, 12.799], [9.903, 6.05, 10.885], [2.178, 4.089, 18.312], [7.077, 9.501, 12.555], [10.285, 2.114, 13.623], [9.252, 5.818, 6.22], [8.962, 2.128, 6.705], [6.338, 8.148, 10.348], [10.481, 3.417, 12.736], [9.746, 4.379, 5.576], [3.961, 7.389, 8.933], [6.796, 8.162, 7.481], [7.65, 5.815, 6.625], [4.055, 0.388, 8.06], [0.745, 3.134, 7.482], [2.954, 10.183, 10.551], [5.214, 6.63, 23.393], [10.254, 4.756, 20.495], [5.155, 0.146, 19.601], [8.804, 5.674, 19.451], [5.213, 2.746, 24.866], [6.961, 7.855, 20.622], [3.463, 4.042, 24.496], [0.414, 1.76, 16.934], [1.714, 2.746, 24.869], [6.965, 9.293, 24.494], [10.464, 0.263, 23.108], [6.963, 2.792, 22.912], [10.475, 8.569, 17.476], [5.216, 7.998, 24.864], [5.213, 10.438, 24.918], [4.089, 1.864, 19.049], [3.461, 2.791, 22.912], [1.486, 5.612, 19.556], [3.464, 9.292, 24.494], [10.335, 9.9, 19.815], [6.961, 4.042, 24.496], [0.153, 2.814, 20.761], [6.739, 1.546, 19.115], [5.095, 4.345, 18.121], [3.464, 0.264, 23.104], [1.686, 0.754, 17.937], [8.711, 6.628, 23.394], [10.467, 8.043, 22.908], [3.254, 9.745, 20.153], [10.038, 2.018, 18.943], [10.464, 9.29, 24.495], [1.715, 1.532, 21.228], [3.465, 5.515, 23.107], [8.491, 6.717, 21.174], [5.126, 8.638, 18.74], [1.713, 6.628, 23.392], [1.989, 3.969, 20.766], [7.036, 9.822, 20.335], [6.901, 3.355, 16.81], [8.714, 7.997, 24.865], [8.713, 10.439, 24.923], [6.899, 2.738, 20.745], [5.188, 1.463, 21.299], [5.276, 8.448, 16.159], [10.464, 2.79, 22.914], [8.744, 0.424, 19.459], [1.49, 9.461, 18.704], [3.372, 2.596, 20.772], [8.347, 7.734, 18.773], [5.215, 1.379, 23.394], [3.465, 8.041, 22.91], [1.713, 5.188, 24.919], [5.213, 5.188, 24.921], [5.189, 2.289, 17.196], [1.713, 1.378, 23.396], [8.715, 2.748, 24.869], [7.887, 3.965, 19.678], [8.716, 1.718, 21.202], [8.71, 5.188, 24.922], [6.962, 5.514, 23.107], [2.027, 7.548, 19.102], [6.967, 8.043, 22.909], [1.713, 7.997, 24.863], [6.966, 0.266, 23.106], [1.714, 10.438, 24.922], [3.37, 7.787, 20.692], [10.462, 4.042, 24.498], [5.22, 7.259, 21.324], [3.865, 5.946, 19.585], [8.421, 9.96, 17.678], [8.715, 1.38, 23.397], [10.461, 5.514, 23.108], [8.142, 3.295, 15.909], [5.436, 1.844, 15.258], [5.511, 4.407, 14.281], [0.532, 0.406, 15.383], [3.087, 9.083, 17.253], [8.463, 7.763, 16.266], [8.752, 4.673, 15.92], [2.44, 4.105, 16.793], [4.596, 9.12, 17.294], [1.845, 6.667, 21.339], [3.645, 1.057, 12.653], [6.404, 6.083, 19.351], [0.229, 6.342, 15.753], [5.156, 5.139, 19.404], [3.502, 3.062, 16.452], [1.105, 3.497, 16.195], [6.069, 6.047, 16.024], [5.215, 4.104, 20.598], [9.004, 2.14, 16.384], [8.918, 8.503, 17.498], [8.381, 10.294, 12.142], [10.404, 5.866, 18.287], [8.166, 1.185, 11.541], [2.673, 5.485, 16.258], [5.068, 0.151, 17.471]]}, "structure_after_r2SCAN": {"cell_angstrom": [10.5, 10.5, 30.0], "elements": "O O O O O O Si O O O O O Si Si O O Si O O Si O O Si Si O O O Si O Si Si O O O O O Si O O O Si O O Si Si Si O Si Si Si Si Si O O Si Si O O O O O Si O O Si O O O O O O O Hf O Hf Hf O Hf Hf Hf O Hf O O O O O O O Hf Hf O Hf Hf O O O O Hf O O O Hf O O O O Hf O O O O O Hf O O O Hf Hf Hf O Hf O O O Hf Hf O O O O O O O O O O Hf Hf O O O Hf O P O O O O O O P P O O O Ba P O O Ba O O P P O O O O", "tags": "1101110100001111010000111111010101100110101000101111100111111001100000012111212122221221212121112122112121121112211121111222212211221222212111221111111111111111111111111", "positions_angstrom": [[10.024, 2.899, 11.21], [1.659, 7.47, 11.751], [5.738, 10.232, 6.189], [3.077, 5.891, 13.126], [3.852, 3.576, 11.837], [4.677, 1.623, 10.316], [6.43, 6.566, 7.418], [1.986, 5.144, 10.789], [1.25, 0.537, 7.302], [0.655, 1.933, 5.182], [3.642, 8.702, 6.627], [6.142, 5.999, 8.939], [6.117, 2.514, 14.24], [5.212, 7.01, 9.891], [10.069, 1.255, 8.946], [8.768, 9.141, 11.043], [0.728, 7.141, 7.818], [2.238, 1.857, 9.337], [9.621, 7.134, 5.272], [8.644, 1.46, 8.157], [10.139, 5.967, 7.576], [3.02, 0.403, 5.509], [3.216, 7.267, 12.26], [0.302, 0.437, 13.807], [3.533, 8.786, 12.728], [9.341, 10.221, 13.293], [7.81, 6.713, 12.097], [2.68, 4.59, 12.199], [0.461, 9.756, 5.077], [7.443, 8.174, 11.497], [0.999, 1.764, 8.339], [4.43, 6.731, 11.266], [2.16, 6.698, 7.166], [0.97, 7.29, 9.372], [7.793, 2.44, 14.412], [4.944, 6.432, 6.703], [1.363, 0.512, 5.686], [7.94, 2.438, 9.268], [7.84, 4.141, 11.197], [7.773, 0.113, 7.93], [3.508, 0.829, 9.53], [8.379, 9.39, 5.76], [9.51, 4.634, 13.103], [7.14, 9.61, 6.817], [4.124, 10.233, 6.567], [3.674, 7.267, 7.338], [5.949, 2.097, 12.617], [10.28, 2.947, 6.167], [0.98, 6.426, 10.717], [8.738, 5.358, 11.853], [2.832, 10.166, 12.157], [8.462, 2.669, 10.79], [1.477, 3.834, 12.945], [0.056, 8.493, 7.223], [9.87, 8.713, 5.77], [4.539, 2.107, 11.885], [1.304, 10.345, 12.662], [9.939, 5.967, 10.938], [2.262, 3.538, 18.173], [7.08, 9.457, 12.552], [10.399, 1.987, 13.59], [9.252, 5.818, 6.22], [8.962, 2.128, 6.705], [6.331, 8.124, 10.353], [10.476, 3.325, 12.75], [9.746, 4.379, 5.576], [3.961, 7.389, 8.933], [6.796, 8.162, 7.481], [7.65, 5.815, 6.625], [4.055, 0.388, 8.06], [0.745, 3.134, 7.482], [2.978, 10.123, 10.502], [5.342, 5.952, 23.396], [10.41, 4.12, 20.499], [5.309, -0.503, 19.54], [8.944, 5.027, 19.473], [5.341, 2.068, 24.87], [7.107, 7.219, 20.665], [3.591, 3.364, 24.5], [0.571, 1.328, 16.977], [1.842, 2.068, 24.872], [7.093, 8.615, 24.497], [10.592, -0.415, 23.111], [7.091, 2.114, 22.915], [10.602, 7.962, 17.463], [5.344, 7.32, 24.867], [5.341, 9.76, 24.922], [4.223, 1.234, 19.031], [3.59, 2.113, 22.915], [1.618, 4.979, 19.539], [3.592, 8.614, 24.497], [10.475, 9.308, 19.794], [7.089, 3.364, 24.5], [0.28, 2.172, 20.78], [6.864, 0.928, 19.083], [5.233, 3.717, 18.14], [3.592, -0.414, 23.108], [1.766, 0.148, 17.866], [8.84, 5.95, 23.398], [10.595, 7.365, 22.911], [3.402, 9.108, 20.108], [10.149, 1.441, 18.921], [10.592, 8.612, 24.498], [1.821, 0.864, 21.226], [3.593, 4.837, 23.11], [8.627, 6.062, 21.186], [5.265, 8.036, 18.594], [1.841, 5.95, 23.395], [2.137, 3.26, 20.632], [7.168, 9.176, 20.296], [7.076, 2.769, 16.811], [8.842, 7.319, 24.868], [8.841, 9.761, 24.926], [7.021, 2.08, 20.758], [5.324, 0.772, 21.278], [5.342, 7.914, 16.014], [10.592, 2.112, 22.918], [8.875, -0.194, 19.446], [1.632, 8.861, 18.692], [3.497, 1.884, 20.782], [8.486, 7.099, 18.774], [5.343, 0.701, 23.397], [3.593, 7.363, 22.913], [1.841, 4.51, 24.923], [5.341, 4.51, 24.924], [5.335, 1.709, 17.191], [1.841, 0.7, 23.399], [8.843, 2.069, 24.872], [8.024, 3.321, 19.729], [8.842, 1.051, 21.194], [8.838, 4.51, 24.926], [7.09, 4.836, 23.11], [2.143, 6.936, 19.107], [7.095, 7.365, 22.912], [1.841, 7.318, 24.866], [7.094, -0.412, 23.109], [1.842, 9.76, 24.925], [3.485, 7.147, 20.707], [10.59, 3.364, 24.501], [5.347, 6.644, 21.309], [3.999, 5.317, 19.584], [8.535, 9.339, 17.676], [8.844, 0.702, 23.4], [10.589, 4.836, 23.112], [8.298, 2.746, 15.885], [5.584, 1.339, 15.207], [5.624, 3.993, 14.418], [0.678, 0.111, 15.283], [3.186, 8.501, 17.187], [8.584, 7.163, 16.271], [8.933, 4.108, 15.92], [2.612, 3.55, 16.674], [4.696, 8.554, 17.189], [1.996, 5.978, 21.332], [3.578, 1.018, 12.613], [6.537, 5.444, 19.373], [0.418, 5.812, 15.808], [5.286, 4.5, 19.434], [3.647, 2.46, 16.416], [1.282, 2.983, 16.032], [6.251, 5.553, 16.23], [5.344, 3.464, 20.62], [9.168, 1.567, 16.281], [9.045, 7.887, 17.512], [8.383, 10.244, 12.131], [10.525, 5.252, 18.288], [8.17, 1.121, 11.5], [2.914, 4.911, 16.135], [5.176, -0.422, 17.39]]}, "run_times": ["melt and quench of 2 cells with the learned potential PET-MAD, 64 runs (169 atoms): 2,009 to 7,471 s each on 4 vCPUs (AMD EPYC, Intel Xeon).", "r²SCAN relaxation, 128 runs (169 atoms): 152 to 1,384 s each on 16 vCPUs (AMD EPYC, Intel Xeon).", "HSE06 single point, 4 runs (169 atoms): 619 to 763 s each on 16 vCPUs (AMD EPYC)."]}